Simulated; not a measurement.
{"formula": "LuBiO3", "space_group": "Pnma", "property": "point defect", "of": {"defect": "Lu on Bi's site"}, "method": {"name": "r²SCAN supercell at one k-point, searched from several starting structures in PBEsol, corrected for its size, and set against HSE06's band edges", "program": "VASP 6.6.1, with our DFT code for the band edges and the permittivity, and pydefect 0.10.1 for the correction"}, "notes": ["Charges from +2 to −2 were calculated, in a supercell of 80 atoms whose images lie 11.4 Å apart. There, at one mean-value k-point, away from Γ, VASP relaxed 19 defect structures with PBEsol, and then, with r²SCAN, the best at each charge that the defect held. A relaxation stops, often at its first step in the second functional, once it is predicted to gain under 4 meV more in the first or 8 meV in the second, and that gain is counted. One that runs out of steps may have up to 50 meV left. The size correction (after Kumagai and Oba) uses a static permittivity of 25 to 45 by axis.", "The band edges are HSE06's, by our DFT code, 4.0 eV apart. Aligned by the mean electrostatic potential, HSE06's valence-band top lies 0.46 eV below r²SCAN's, and its conduction-band bottom 0.17 eV above r²SCAN's, whose gap is 3.33 eV with the supercell's settings. These values leave out spin–orbit coupling, which narrows the ground state's gap by 0.46 eV. Unless it is said below, a deep level stays put while those edges move, so its depth changes by that edge's shift.", "An electron that might trap itself beside it wasn't sought. Only the nearest neighbours are listed, so longer bonds may be left out.", "The remaining notes are on the crystal's structure and ground state.", "With spin–orbit coupling a gap in r²SCAN is usually too narrow, so it needn't be nearer the real one than the gap without."], "caution": "Some of these results are doubtful; see the notes after them.", "values": {"stable_charges": null, "transition_levels": null, "formation_energy_with_fermi_level_at_valence_band_top_eV": null, "formation_energy_with_fermi_level_in_mid_gap_eV": null}, "structure": {"cell": {"a": 6.122, "b": 8.282, "c": 5.683}, "sites": [["Lu", "4a", 0, 0, 0], ["Bi", "4c", 0.0333, 0.25, 0.4878], ["O", "4c", 0.4538, 0.25, 0.639], ["O", "8d", 0.1828, 0.5635, 0.669]], "relaxed_in": "r²SCAN", "starting_structure": "a calculated one from the Open Quantum Materials Database"}, "ground_state": {"method": "r²SCAN", "program": "our DFT code", "energy_above_hull_meV_per_atom": 36, "magnetic_order": "none"}, "notes_on_the_results": {"notes": ["The defect's levels aren't settled, since at a charge of −2 the whole cell rearranged. Started from the same rearrangement, the perfect supercell gains nothing that matters in PBEsol, so the rearrangement is the defect's own, and reaches too far for this cell.", "The study goes on without counting those runs of the defect, so none of the numbers below is settled. As the Fermi level rises through the gap, the defect's charge goes from 0 to −2. (0/−2) lies 3.16 eV above the valence-band top and 0.80 eV below the conduction-band bottom. It takes more than one electron at once (negative U), and there the charge −1 lies 0.23 eV higher.", "At a charge of 0, it has 6 O at 2.16 to 2.56 Å, where Bi had 3 O at 2.18 to 2.22 Å. At a charge of −2, it has 5 O at 2.12 to 2.35 Å, where Bi had 3 O at 2.18 to 2.22 Å, and lies 0.3 Å off the site, and one O atom has moved 1.2 Å off its site.", "Formation energy, not settled: 0.42 eV with the Fermi level in mid-gap (0.42 eV at the valence-band top and −1.17 eV at the conduction-band bottom), under the conditions of growth that favour the defect most, with chemical potentials, counted from the elements at 0 K, of −6.44 eV for Lu and 0.00 eV for Bi, in equilibrium with solid Bi₂O₃ from the Materials Project and solid Lu₂O₃ from the Materials Project. Where the energy is below zero, the defect would form until it had moved the Fermi level. These energies put the crystal 36 meV per atom above its competing phases of other formulas, so it is taken as level with them, which narrows the chemical potentials' range or fixes them.", "At a charge of −2 the defect can capture a hole from the valence-band top, which frees 2.93 eV. Its luminescence isn't settled, since its levels aren't, so these numbers are only for information. The atoms then move, by 13.8 amu^½ Å in mass-weighted distance, and give 1.03 eV to phonons, so the emission peaks at 1.90 eV. Of that relaxation, 0.27 eV is the correction for the cell's size, mostly for the ions' polarisation beyond it. The motion and its forces are only those within the cell. By the forces that set off that motion, the phonons' mean energy is 39 meV, and so the Huang–Rhys factor is 26. That makes the band 0.47 eV wide at half its height in the cold, and 0.59 eV at 300 K. The two states' parabolas cross 0.88 eV up, which is the classical barrier to capture without light. Any error in HSE06's gap passes into these energies. This capture is at the level (−1/−2), 2.93 eV above the valence-band top and 1.03 eV below the conduction-band bottom. That isn't among the levels above, since the state at a charge of −1 misses being stable by 0.23 eV where it comes nearest. In that state, with one unpaired electron and 60% of the atoms' spin on one Bi, it has 7 O at 2.16 to 2.62 Å, where Bi had 3 O at 2.18 to 2.22 Å.", "At a charge of −2 at least one starting structure didn't settle, or rearranged the whole cell, and is left out.", "These further numbers aren't settled. Another state at a charge of −2 isn't counted, since the whole cell rearranged. If it is counted, then by r²SCAN's own states, at +2, 0, −1 and −2, (0/−2) lies 1.05 eV below the conduction-band bottom. At a charge of +1 the search for a trapped hole found one that is bound by 0.33 eV, but only 22% of it lies on its leading atom. The distortion that traps the hole costs 0.79 eV, so that its light would peak at 2.83 eV.", "Another form of this crystal is 5 meV per atom lower, so this one may be unstable to a distortion that this supercell can't hold.", "The remaining notes are on the crystal's structure and ground state.", "Without spin–orbit coupling, a wide gap in r²SCAN of an oxide of Bi is typically within about 10% of the measured edge of absorption."], "on_the_method": {"known_error": "This sort of defect wasn't checked systematically, but donors' levels deeper than 0.1 eV were 0.4 eV from measured ones on average, and anion vacancies' 0.6 eV; formation energies were 0.5 eV off for Schottky and Frenkel pairs, nearly all in halides, and a like calculation of neutral oxygen vacancies was 0.8 eV off."}}, "run_times": {"this_property": ["Our DFT code, r²SCAN single point (20 atoms, 36 k-points): 10 s on 4 vCPUs (AMD EPYC).", "Our DFT code, HSE06 single point with band energies (20 atoms, 24 k-points, bands at 3 k-points): 95 s on 16 vCPUs (AMD EPYC).", "Our DFT code, r²SCAN single point with band energies (20 atoms, 64 k-points, bands at 4 k-points): 17 s on 4 vCPUs (AMD EPYC).", "Our DFT code, r²SCAN DFPT Γ-point phonons, permittivity and Born charges with their ground state (20 atoms, 36 k-points, further k-points of its own for the field's response): 74 s on 16 vCPUs (AMD EPYC).", "pydefect, finite-size charge corrections, 27 runs: 2 to 4 s each on 4 vCPUs, summing to 66 s.", "Its runs, timed or not, include those on the perfect crystal, and any on an element, but not those behind its hull of competing phases."]}}